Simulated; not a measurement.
{"formula": "CsLu7S11", "space_group": "Cmce", "property": "relaxed structure and ground state", "method": {"name": "SCAN", "program": "VASP 6.6.1", "in_general": "The crystal is relaxed with density functional theory in VASP, a plane-wave PAW code, using SCAN, a meta-GGA functional, with spin. DFT starts from a learned potential's guess (PET-MAD or PET-OMat) where that lies near the starting structure, and from the starting structure too where the guess goes far. A few collinear magnetic orders are tried wherever a moment survives, and the relaxation keeps the starting symmetry unless such an order lowers it. All this is at 0 K, for perfectly ordered crystals, without zero-point energy, spin–orbit coupling, a Hubbard U or long-range dispersion forces. VASP gives the energies, forces and stresses, and our own optimiser moves the atoms and the cell, with the stress corrected for the finite cutoff."}, "structure": {"cell": {"a": 15.222, "b": 13.306, "c": 18.718}, "sites": [["Cs", "8f", 0, 0.0887, 0.0927], ["Lu", "8c", 0.25, 0.25, 0], ["Lu", "8d", 0.3772, 0, 0], ["Lu", "8f", 0, 0.0961, 0.6754], ["Lu", "16g", 0.1273, 0.1746, 0.3265], ["Lu", "16g", 0.2441, 0.0792, 0.8409], ["S", "8e", 0.25, 0.2631, 0.25], ["S", "8f", 0, 0.0737, 0.4094], ["S", "8f", 0, 0.2388, 0.2473], ["S", "16g", 0.1267, 0.1605, 0.5825], ["S", "16g", 0.1293, 0.173, 0.9161], ["S", "16g", 0.1296, 0.0023, 0.745], ["S", "16g", 0.2431, 0.0861, 0.4177]], "relaxed_in": "SCAN", "starting_structure": "a measured one from the Crystallography Open Database", "before_relaxation": {"space_group": "Cmce", "cell": {"a": 15.228, "b": 13.357, "c": 18.777}, "sites": [["Cs", "8f", 0, 0.0896, 0.0911], ["Lu", "8c", 0.25, 0.25, 0], ["Lu", "8d", 0.3768, 0, 0], ["Lu", "8f", 0, 0.0969, 0.6758], ["Lu", "16g", 0.1271, 0.1743, 0.3265], ["Lu", "16g", 0.2432, 0.0795, 0.8411], ["S", "8e", 0.25, 0.2638, 0.25], ["S", "8f", 0, 0.0742, 0.4089], ["S", "8f", 0, 0.2363, 0.246], ["S", "16g", 0.1264, 0.1603, 0.5821], ["S", "16g", 0.1277, 0.1727, 0.9165], ["S", "16g", 0.1295, 0.0023, 0.7449], ["S", "16g", 0.2438, 0.0862, 0.4177]]}}, "values": {"volume_Å3_per_atom": 24.94, "density_g_per_cm3": 5.99, "formation_energy_eV_per_atom": -2.278, "band_gap_eV": 2.21, "least_direct_gap_eV": 2.28, "magnetic_order": "none"}, "measured": ["Measured at an unlisted temperature: a = 15.228 Å, b = 13.357 Å and c = 18.777 Å (Lin et al., Inorganic Chemistry, 2012; COD 4328906). The relaxed volume is 0.7% smaller. In the measured cell, the relaxed fractional coordinates put every atom within 0.05 Å of its measured place."], "notes_on_the_results": {"notes": ["Relaxed CsLu₇S₁₁: space group Cmce, 76 atoms in the primitive cell, 24.94 Å³ per atom, 5.99 g/cm³", "Neighbours: Cs has 11 S at 3.52 to 4.01 Å. Lu1, Lu2, Lu4 and Lu5 have 6 S at 2.57 to 2.82 Å [LuS₆ octahedron, angles 82 to 99°]. Lu3 has 6 S at 2.58 to 2.76 Å [LuS₆ octahedron, angles 84 to 98°]. S1 has 4 Lu (2 at 2.63 and 2 at 2.70 Å). S2 has 5 Lu (2 at 2.71, 1 at 2.76 and 2 at 2.82 Å). S3 has 3 Lu (1 at 2.58 and 2 at 2.59 Å) and 1 Cs at 3.52 Å. S4 and S6 have 4 Lu at 2.64 to 2.73 Å and 1 Cs at 3.82 to 3.86 Å. S5 has 3 Lu (1 at 2.57 and 2 at 2.63 Å) and 2 Cs at 4.00 and 4.01 Å. S7 has 4 Lu at 2.63 to 2.72 Å and 1 Cs at 3.92 Å. The shortest Lu–Lu distance is 3.41 Å.", "Formation energy: −2.278 eV per atom, from bcc Cs (space group Im-3m), hcp Lu (space group P6_3/mmc, ferromagnetic in SCAN, unlike the real metal) and orthorhombic S₈ (space group Fddd).", "Magnetism: no moments survive from a start with parallel spins.", "Band gap (SCAN): 2.21 eV, indirect, from Γ to the zone-boundary point k = (1, 0, 0). The least direct gap is 2.28 eV, at the zone-boundary point k = (1, 0, 0). Here k is in the reciprocal axes of the conventional cell."]}, "run_times": {"this_calculation": ["The learned potential PET-MAD, first guess at the structure, which DFT may not use (76 atoms): 10 s on 4 vCPUs (Intel Xeon).", "VASP, SCAN single point, 2 runs (76 atoms): 50 min (4 k-points, spin-polarised, light settings) and 1.8 h (16 k-points) on 16 vCPUs.", "The learned potential PET-OMat, finite-difference Hessian to precondition DFT's relaxation (76 atoms): 22 s on 4 vCPUs (AMD EPYC).", "VASP, SCAN relaxation (76 atoms, 4 k-points, 6 steps): 3.8 h on 32 vCPUs (AMD EPYC).", "VASP, SCAN single point with band energies (76 atoms, 8 k-points, bands at 20 k-points): 2.1 h on 32 vCPUs (AMD EPYC).", "Together these used 230 vCPU-hours."]}}